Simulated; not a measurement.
{"formula": "Ga2S3", "space_group": "P6_1", "property": "dielectric response", "method": {"name": "r²SCAN perturbation theory, at 0 K", "program": "dft", "known_error": "In our tests against measurements, in r²SCAN, electronic permittivities of main-group and closed-shell compounds were typically 4% too high (65 crystals), and static ones under 20 were 4% off (85, mostly measured at room temperature)."}, "notes": ["The indices and the reflectance, at normal incidence, hold well below the gap and above the vibrations, and the polarisability is by Clausius and Mossotti's relation. A single permittivity is a mean over directions, and the single index and the reflectance follow from the mean electronic permittivity. The principal indices are listed lowest first, and the birefringence is their spread.", "Tensors have x along a and y in the plane of a and b, and a Born tensor is that of the atom at its site's listed position, with a row for each direction of the field. An element's sites are numbered in the structure's order.", "The listed frequencies are harmonic, at Γ and transverse, with each degenerate set given once. Stability away from Γ wasn't calculated.", "The static permittivity is for a cell that keeps its shape, so it leaves out any part from a piezoelectric strain.", "The remaining notes are on the crystal's structure and ground state.", "The gap in r²SCAN is typically 20 to 30% too narrow, by our tests."], "values": {"static_permittivity": 9.29, "electronic_permittivity": 5.47, "ionic_permittivity": 3.82, "refractive_index": 2.34, "principal_refractive_indices": [2.328, 2.328, 2.359], "birefringence": 0.031, "reflectance_below_the_gap": 0.161, "electronic_polarisability_Å3_per_formula_unit": 15.7, "static_permittivity_tensor": [[8.45, 0, 0], [0, 8.45, 0], [0, 0, 10.9]], "electronic_permittivity_tensor": [[5.42, 0, 0], [0, 5.42, 0], [0, 0, 5.56]], "born_charges_e": [{"site": "Ga1", "mean": 2.66, "tensor": [[2.67, -0.49, -0.18], [0.59, 2.54, 0.32], [-0.44, 0.02, 2.76]]}, {"site": "Ga2", "mean": 2.65, "tensor": [[2.56, 0.54, -0.22], [-0.5, 2.67, -0.23], [0.14, -0.4, 2.73]]}, {"site": "S1", "mean": -1.85, "tensor": [[-2.05, -0.5, 0.11], [-0.56, -1.28, -0.47], [0.19, -0.44, -2.21]]}, {"site": "S2", "mean": -1.86, "tensor": [[-2.13, 0.51, 0.32], [0.61, -1.34, 0.29], [0.2, 0.38, -2.12]]}, {"site": "S3", "mean": -1.6, "tensor": [[-1.15, 0.07, 0.15], [-0.01, -2.48, 0.03], [0.09, 0.11, -1.17]]}], "infrared_active_frequencies_cm-1": [45, 48, 72, 88, 89, 104, 105, 126, 136, 146, 158, 159, 226, 227, 275, 280, 301, 321, 324, 325, 331, 346, 352, 364, 384, 389, 405, 406], "permittivity_that_each_adds": [0.05, 0.03, 0.01, 0.73, 0.12, 0.17, 0.1, 0.1, 0.06, 0.01, 0.29, 0.01, 0.02, 0.04, 0.17, 0.03, 0.63, 0.03, 0.58, 0.24, 0.04, 0.07, 0.04, 0.02, 0.03, 0.02, 0.0, 0.21], "other_optical_frequencies_cm-1": [45, 65, 77, 78, 107, 107, 118, 129, 140, 141, 147, 150, 166, 173, 245, 263, 272, 278, 316, 320, 331, 333, 343, 343, 347, 356, 384, 385, 405, 406], "highest_polar_longitudinal_frequency_cm-1": 427}, "measured": ["Measured on Ga2S3 (γ, F-43m): electronic permittivity 5.8 (298 K, infrared reflectivity).", "Measured on Ga2S3 (Cc): highest zone-centre phonon 407 cm⁻¹ (powder, Raman scattering).", "Measured on Ga2S3 (Cc): highest zone-centre phonon 411 cm⁻¹ (powder, infrared spectroscopy).", "Measured on Ga2S3 (β, monoclinic, Cc): size of the birefringence 0.0239 (single crystal).", "Measured on Ga2S3 (γ, F-43m): static permittivity 7.5 (298 K, infrared reflectivity).", "Measured on Ga2S3 (γ, F-43m): zone-centre LO phonon 10.8 THz, or 360 cm⁻¹ (298 K, infrared reflectivity).", "Measured on Ga2S3 (γ, F-43m): zone-centre LO phonon 10.8 THz (298 K, infrared reflectivity)."], "structure": {"cell": {"a": 6.476, "c": 18.141}, "sites": [["Ga", "6a", 0.0055, 0.3313, 0], ["Ga", "6a", 0.018, 0.3641, 0.6636], ["S", "6a", 0.0012, 0.3455, 0.8721], ["S", "6a", 0.0149, 0.3341, 0.5363], ["S", "6a", 0.0129, 0.6743, 0.7112]], "relaxed_in": "r²SCAN", "starting_structure": "a calculated one from the Materials Cloud three-dimensional crystals database, as copied in the data set Massive Atomic Diversity"}, "ground_state": {"method": "r²SCAN", "program": "dft", "energy_above_hull_meV_per_atom": 0, "magnetic_order": "none"}, "notes_on_the_results": {"notes": ["Of the 3.82 that the ions add to the mean permittivity, 0.73 comes from the vibration at 88 cm⁻¹ (kinetic energy 74% S and 26% Ga), 0.63 from that at 301 cm⁻¹ (74% S and 26% Ga) and 0.58 from that at 324 cm⁻¹ (79% S and 21% Ga). The polar vibrations' mean frequency, weighted by what each adds and taken over inverse squares, is 146 cm⁻¹. That leaves out those under 88 cm⁻¹, which together add only 0.09.", "The lowest optical vibration's kinetic energy is 60% Ga and 40% S, and the highest one's 80% S and 20% Ga."]}, "run_times": {"this_property": ["r²SCAN DFPT Γ-point phonons, permittivity and Born charges with their ground state (30 atoms, 50 k-points, 400-point k-mesh for the field's response in a reduced basis): 67 min on 16 vCPUs (AMD EPYC)."]}}